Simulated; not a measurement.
{"formula": "Tl3VS4", "space_group": "I-43m", "property": "second-order optical susceptibility", "method": {"name": "r²SCAN perturbation theory to third order, for the electrons at low frequency with the ions held, on the structure from r²SCAN+rVV10", "program": "The DFT code, with our own scripts for the figures over directions", "known_error": "In our tests on 17 crystals with gaps over 1.5 eV in r²SCAN, a main entry was typically 15% from the one measured with infrared light and at worst 3 times it, in NaNO₂, and small entries were far rougher."}, "notes": ["The response has local fields but no excitons, and keeps r²SCAN's own gap, which is about 2.1 eV on its k-mesh, though a mesh can miss the band edges.", "d is half of χ⁽²⁾, in Voigt's notation with x, y and z along a, b and c. Symmetry, and Kleinman's at low frequency, gives the entries that aren't listed, and all change sign in the inverted crystal.", "A powder's d is Kurtz and Perry's root mean square over orientations, which ignores phase matching. The largest d is a size, without its sign.", "Miller's ratio is the powder's d over the cube of the mean linear susceptibility.", "A direction in square brackets is a lattice vector's.", "The tests that give the known error had no compound of Tl.", "The values leave out spin–orbit coupling.", "The remaining notes are on the crystal's structure and ground state.", "The gap in r²SCAN+rVV10 is typically 20 to 30% too narrow, by our tests."], "values": {"powder_d_pm_per_V": 14.9, "largest_d_with_pump_and_harmonic_polarised_alike_pm_per_V": 20.4, "light_polarised_for_that_d": "along [111]", "d_pm_per_V": {"d14": 17.6}, "refractive_index": 2.729, "miller_ratio_pm_per_V": 0.056}, "structure": {"cell": {"a": 7.503}, "sites": [["Tl", "6b", 0, 0.5, 0.5], ["V", "2a", 0, 0, 0], ["S", "8c", 0.1657, 0.1657, 0.1657]], "relaxed_in": "r²SCAN+rVV10", "starting_structure": "a measured one from the Crystallography Open Database"}, "ground_state": {"method": "r²SCAN+rVV10", "program": "dft", "energy_above_hull_meV_per_atom": 0, "magnetic_order": "none"}, "run_times": {"this_property": ["r²SCAN DFPT Raman tensors and χ⁽²⁾ with their ground state (8 atoms, 4×4×4 k-mesh, further k-points of its own for the field's response): 63 s on 16 vCPUs (Intel Xeon)."]}}